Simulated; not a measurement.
{"formula": "Sr2InSbO6", "space_group": "P2_1/c", "property": "elastic stiffness", "method": {"name": "r²SCAN, from the stresses under strains of about 1% with the atoms relaxed, at 0 K", "program": "dft", "known_error": "In our tests of r²SCAN on semiconductors and insulators without moments, the bulk modulus was typically 6% from the measured one (167 crystals), and the shear modulus 4%, mostly too high (57)."}, "notes": ["The constants are the independent ones, in Voigt's notation, with x along a and y in the plane of a and b.", "The first three moduli are a polycrystal's, as Hill's means of Reuss's and Voigt's bounds, and they give the sound speeds and the Debye temperature. The hydrostatic bulk modulus is a single crystal's, in the limit of zero pressure. The minimum conductivity is Cahill's estimate of what vibrations alone would carry in the same solid fully disordered, at high temperature, and isn't the crystal's.", "An elastically stable crystal can still have unstable vibrations.", "The values leave out spin–orbit coupling.", "The remaining notes are on the crystal's structure and ground state.", "The gap in r²SCAN is typically 20 to 30% too narrow, by our tests."], "caution": "The crystal's structure or ground state is in some doubt; see the notes after the results.", "values": {"bulk_modulus_GPa": 153, "shear_modulus_GPa": 75.8, "young_modulus_GPa": 195, "poisson_ratio": 0.29, "elastically_stable": true, "elastic_constants_GPa": {"C11": 249, "C12": 108, "C13": 113, "C22": 243, "C23": 96.4, "C33": 253, "C44": 86.7, "C55": 79.6, "C66": 71.8, "C15": -2.0, "C25": 2.4, "C35": -2.2, "C46": 1.6}, "density_g_per_cm3": 6.3, "hydrostatic_bulk_modulus_GPa": 153, "bulk_modulus_bounds_GPa": [153, 153], "shear_modulus_bounds_GPa": [75.4, 76.1], "universal_anisotropy_index": 0.05, "bulk_over_shear_modulus": 2.02, "young_moduli_along_x_y_z_GPa": [178, 185, 190], "linear_compressibilities_along_x_y_z_per_TPa": [2.02, 2.37, 2.15], "longitudinal_sound_speed_km_per_s": 6.35, "transverse_sound_speed_km_per_s": 3.47, "mean_sound_speed_km_per_s": 3.87, "debye_temperature_K": 485, "minimum_lattice_thermal_conductivity_W_per_m_K": 1.3}, "measured": ["Measured on Sr2InSbO6 (cubic, Fm-3m): density 6.34 g/cm³."], "structure": {"cell": {"a": 5.736, "b": 5.754, "c": 9.925, "beta": 125.2}, "sites": [["Sr", "4e", 0.2563, 0.0298, 0.75], ["In", "2a", 0, 0, 0], ["Sb", "2d", 0.5, 0, 0.5], ["O", "4e", 0.1901, 0.016, 0.2604], ["O", "4e", 0.2628, 0.7064, 0.0362], ["O", "4e", 0.3338, 0.2258, 0.038]], "relaxed_in": "r²SCAN", "starting_structure": "a calculated one from the Materials Project"}, "ground_state": {"method": "r²SCAN", "program": "dft", "energy_above_hull_meV_per_atom": 0, "magnetic_order": "none"}, "notes_on_the_results": {"notes": ["The remaining notes are on the crystal's structure and ground state.", "Learned potentials relaxed some other structures of this formula and put them higher, and DFT didn't calculate them, so one may still be lower."]}, "run_times": {"this_property": ["r²SCAN relaxation in a fixed cell for the elastic constants, 9 runs (20 atoms, 72 k-points): from 12 s (3 steps) to 22 s (5 steps) on 16 vCPUs (AMD EPYC), summing to 2.5 min."]}}